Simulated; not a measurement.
{"formula": "Cu2FeGeSe4", "space_group": "I-42m", "property": "refractive index and optical absorption", "method": {"name": "r²SCAN by independent particles, moved to HSE06's gap, without excitons, local fields, phonons or spin–orbit coupling", "program": "dft", "known_error": "We have no test on magnets, and in our tests on 54 other crystals with direct gaps over 1.2 eV, it missed the refractive index measured below the gap by 3% on average."}, "notes": ["In a magnet one shift for all transitions is crude, and those within an ion's own shell, which colour many such crystals, are missing.", "HSE06 can open a false gap in a magnetic chalcogenide, pnictide or intermetallic compound of V, Cr, Fe, Co or Ni that is really a metal, or make a real gap far too wide: in one of our tests three times the measured one.", "The onsets share the error of HSE06's gap. In our tests on 44 magnetic insulators of 3d metals, HSE06 missed the measured gap, mostly an edge of absorption, by 0.7 eV on average, and was usually too wide.", "The remaining notes are on the crystal's structure and ground state.", "r²SCAN can choose the wrong magnetic order, or give one to a crystal that really has none."], "caution": "Some of these results are doubtful; see the notes after them.", "structure": {"cell": {"a": 5.61, "c": 11.011}, "sites": [["Cu", "4d", 0, 0.5, 0.25], ["Fe", "2a", 0, 0, 0], ["Ge", "2b", 0, 0, 0.5], ["Se", "8i", 0.2519, 0.2519, 0.1279]], "relaxed_in": "r²SCAN", "starting_structure": "a calculated one from the Materials Project"}, "values": {"refractive_index_at_long_wavelengths": 3.23, "electronic_permittivity": 10.4, "refractive_index_at_589_nm": 3.68, "refractive_index_at_589_nm_by_polarisation": {"across c": 3.69, "along c": 3.67}, "birefringence_at_long_wavelengths": 0.064, "birefringence_at_589_nm": 0.511, "abbe_number": null, "onset_of_direct_absorption_at_1_per_μm_eV": 1.44, "onset_above_band_gap_eV": 0.18, "onset_of_direct_absorption_at_10_per_μm_eV": 1.66, "direct_absorption_at_589_nm_per_μm": 35, "efficiency_of_an_ideal_solar_cell_0.5_μm_thick_by_direct_absorption_percent": 27.5}, "ground_state": {"method": "r²SCAN", "program": "dft", "energy_above_hull_meV_per_atom": 5, "magnetic_order": "antiferromagnetic"}, "notes_on_the_results": {"notes": ["Every transition is moved up by 0.71 eV, which makes the least direct gap 1.44 eV, as in HSE06. The band gap in HSE06 is 1.26 eV, and without phonons nothing is absorbed between the two.", "The transition across r²SCAN's least direct gap is weak: its Kane energy 2|p|²/m is 0.08 eV, as a mean over polarisations (0.01 across c and 0.22 along c). No transition at that point up to 3.0 eV higher has a mean Kane energy of 1 eV.", "The polarisations' onsets lie close together: their spread, from where one reaches 1 per μm to where all do, is 0.03 eV.", "Up to 8 eV, the mean ε₂, smoothed, has peaks of 12 at 2.1 eV and 8.3 at 5.2 eV.", "Light of 589 nm lies above the direct gap, so the index there is the real part of a complex one, which we haven't tested and which can change fast with the wavelength. The mean index doesn't rise from 656 nm to 486, where it is 4.00 and 2.94, so it has no Abbe number.", "Sunlight (AM1.5G) offers 37.0 mA/cm² above the band gap of 1.26 eV, of which a film 500 nm thick on a mirror, with no reflection at its front, absorbs 31.0. With only the radiative loss of a perfect absorber with that gap, a film's efficiency would be 27.5%.", "The order of its spins splits polarisations that the given structure makes alike, so the spread of the onsets is unsure, and the birefringence may owe something to that order.", "The remaining notes are on the crystal's structure and ground state.", "Without a U, the gap in r²SCAN of a compound with moments on an open d shell can be several times too narrow."]}, "run_times": {"this_property": ["HSE06 single point with band energies (16 atoms, 25 k-points, bands at 7 k-points, spin-polarised): 7.5 min on 16 vCPUs (AMD EPYC).", "r²SCAN single point with independent-particle optics, 2 runs (16 atoms, 300 k-points, spin-polarised): 85 s (1 k-point for the optics, 34 empty bands) and 31 min (76 empty bands) on 16 vCPUs (AMD EPYC).", "Together these used 11 vCPU-hours."]}}